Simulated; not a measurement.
{"formula": "Nb5Ga4", "space_group": "P6_3/mcm", "property": "shifts of the vibrations at Γ with pressure", "method": {"name": "harmonic modes at Γ, from force constants by perturbation theory in r²SCAN, in cells with 2% less and more volume, with the shape and atoms relaxed", "program": "The DFT code, with our own scripts for the modes and their slopes", "known_error": "In our only test on a metal, Sb, the slope was nearly twice the measured one, while in 14 insulators without moments, half of 62 measured slopes, all under 10 cm⁻¹ per GPa, were met within 0.4."}, "notes": ["A Grüneisen parameter is −d ln ν/d ln V, and a slope is that times the frequency over the bulk modulus, both at zero pressure and 0 K.", "In our tests, two codes' Grüneisen parameters differed by up to 0.15 for lines above 170 cm⁻¹, and mostly by up to 0.4 for those from 90 to 150, and none under 90 was compared. For a line near 90 cm⁻¹ that pressure softens fast, they were −5.9 and −4.4.", "In our tests on 20 non-magnetic metals in r²SCAN, 1.5 times the k-points along each axis changed the highest line's Grüneisen parameter by 3% or less in 18, and by 10 and 14% in the other two.", "The k-points can move a metal's low modes far: in our tests a denser mesh raised one by half in one metal, and made a large imaginary one real in another."], "caution": "Some of these results are doubtful; see the notes after them.", "structure": {"cell": {"a": 7.956, "c": 5.441}, "sites": [["Nb", "4d", "1/3", "2/3", 0], ["Nb", "6g", 0.2794, 0, 0.25], ["Ga", "2b", 0, 0, 0], ["Ga", "6g", 0.6153, 0, 0.25]], "relaxed_in": "r²SCAN", "starting_structure": "a measured one from the Crystallography Open Database"}, "values": {"highest_mode_slope_cm-1_per_GPa": 2.7, "highest_mode_gruneisen_parameter": 1.51, "least_gruneisen_parameter_of_modes_from_50_cm-1": 0.5, "modes": [{"frequency_cm-1": 88, "symmetry": "E2u", "allowed_in": "neither Raman nor infrared", "gruneisen_parameter": 1.1, "slope_cm-1_per_GPa": 0.6, "kinetic_energy_and_motion": "Nb 58%, Ga 42%"}, {"frequency_cm-1": 90, "symmetry": "E1g", "allowed_in": "Raman", "gruneisen_parameter": 0.9, "slope_cm-1_per_GPa": 0.5, "kinetic_energy_and_motion": "Ga 53%, Nb 47%"}, {"frequency_cm-1": 98, "symmetry": "B1u", "allowed_in": "neither Raman nor infrared", "gruneisen_parameter": 1.4, "slope_cm-1_per_GPa": 0.8, "kinetic_energy_and_motion": "Nb 58%, Ga 42%"}, {"frequency_cm-1": 107, "symmetry": "B2g", "allowed_in": "neither Raman nor infrared", "gruneisen_parameter": 0.5, "slope_cm-1_per_GPa": 0.3, "kinetic_energy_and_motion": "Ga 50%, Nb 50%"}, {"frequency_cm-1": 110, "symmetry": "E2g", "allowed_in": "Raman", "gruneisen_parameter": 1.8, "slope_cm-1_per_GPa": 1.1, "kinetic_energy_and_motion": "Nb 64%, Ga 36%"}, {"frequency_cm-1": 118, "symmetry": "E1u", "allowed_in": "infrared", "gruneisen_parameter": 1.6, "slope_cm-1_per_GPa": 1.1, "kinetic_energy_and_motion": "Nb 56%, Ga 44%"}, {"frequency_cm-1": 121, "symmetry": "A2g", "allowed_in": "neither Raman nor infrared", "gruneisen_parameter": 2.0, "slope_cm-1_per_GPa": 1.4, "kinetic_energy_and_motion": "Nb 66%, Ga 34%"}, {"frequency_cm-1": 128, "symmetry": "B2u", "allowed_in": "neither Raman nor infrared", "gruneisen_parameter": 1.8, "slope_cm-1_per_GPa": 1.3, "kinetic_energy_and_motion": "Nb 70%, Ga 30%"}, {"frequency_cm-1": 145, "symmetry": "B1g", "allowed_in": "neither Raman nor infrared", "gruneisen_parameter": 1.5, "slope_cm-1_per_GPa": 1.3, "kinetic_energy_and_motion": "Nb 100%"}, {"frequency_cm-1": 150, "symmetry": "A2u", "allowed_in": "infrared", "gruneisen_parameter": 1.7, "slope_cm-1_per_GPa": 1.5, "kinetic_energy_and_motion": "Nb 71%, Ga 29%"}, {"frequency_cm-1": 155, "symmetry": "E1u", "allowed_in": "infrared", "gruneisen_parameter": 2.0, "slope_cm-1_per_GPa": 1.8, "kinetic_energy_and_motion": "Nb 70%, Ga 30%"}, {"frequency_cm-1": 155, "symmetry": "E2g", "allowed_in": "Raman", "gruneisen_parameter": 1.6, "slope_cm-1_per_GPa": 1.5, "kinetic_energy_and_motion": "Nb 74%, Ga 26%"}, {"frequency_cm-1": 162, "symmetry": "A1g", "allowed_in": "Raman", "gruneisen_parameter": 1.1, "slope_cm-1_per_GPa": 1.1, "kinetic_energy_and_motion": "Ga 55%, Nb 45%"}, {"frequency_cm-1": 164, "symmetry": "E2u", "allowed_in": "neither Raman nor infrared", "gruneisen_parameter": 1.7, "slope_cm-1_per_GPa": 1.7, "kinetic_energy_and_motion": "Ga 58%, Nb 42%"}, {"frequency_cm-1": 180, "symmetry": "E1g", "allowed_in": "Raman", "gruneisen_parameter": 1.29, "slope_cm-1_per_GPa": 1.4, "kinetic_energy_and_motion": "Nb 97%"}, {"frequency_cm-1": 183, "symmetry": "A2u", "allowed_in": "infrared", "gruneisen_parameter": 1.73, "slope_cm-1_per_GPa": 1.9, "kinetic_energy_and_motion": "Ga 72%, Nb 28%"}, {"frequency_cm-1": 191, "symmetry": "E2g", "allowed_in": "Raman", "gruneisen_parameter": 1.71, "slope_cm-1_per_GPa": 1.9, "kinetic_energy_and_motion": "Nb 87%"}, {"frequency_cm-1": 195, "symmetry": "E2u", "allowed_in": "neither Raman nor infrared", "gruneisen_parameter": 1.67, "slope_cm-1_per_GPa": 1.9, "kinetic_energy_and_motion": "Nb 67%, Ga 33%"}, {"frequency_cm-1": 203, "symmetry": "B2g", "allowed_in": "neither Raman nor infrared", "gruneisen_parameter": 2.34, "slope_cm-1_per_GPa": 2.8, "kinetic_energy_and_motion": "Nb 50%, Ga 50%"}, {"frequency_cm-1": 209, "symmetry": "B1u", "allowed_in": "neither Raman nor infrared", "gruneisen_parameter": 1.58, "slope_cm-1_per_GPa": 1.9, "kinetic_energy_and_motion": "Ga 95%"}, {"frequency_cm-1": 219, "symmetry": "A2g", "allowed_in": "neither Raman nor infrared", "gruneisen_parameter": 1.86, "slope_cm-1_per_GPa": 2.4, "kinetic_energy_and_motion": "Ga 55%, Nb 45%"}, {"frequency_cm-1": 221, "symmetry": "E2g", "allowed_in": "Raman", "gruneisen_parameter": 1.8, "slope_cm-1_per_GPa": 2.3, "kinetic_energy_and_motion": "Ga 75%, Nb 25%"}, {"frequency_cm-1": 224, "symmetry": "A2u", "allowed_in": "infrared", "gruneisen_parameter": 1.48, "slope_cm-1_per_GPa": 1.9, "kinetic_energy_and_motion": "Ga 62%, Nb 38%"}, {"frequency_cm-1": 224, "symmetry": "E1g", "allowed_in": "Raman", "gruneisen_parameter": 1.92, "slope_cm-1_per_GPa": 2.5, "kinetic_energy_and_motion": "Nb 57%, Ga 43%"}, {"frequency_cm-1": 229, "symmetry": "B2u", "allowed_in": "neither Raman nor infrared", "gruneisen_parameter": 1.93, "slope_cm-1_per_GPa": 2.6, "kinetic_energy_and_motion": "Ga 70%, Nb 30%"}, {"frequency_cm-1": 231, "symmetry": "E1u", "allowed_in": "infrared", "gruneisen_parameter": 1.68, "slope_cm-1_per_GPa": 2.3, "kinetic_energy_and_motion": "Ga 76%, Nb 24%"}, {"frequency_cm-1": 239, "symmetry": "E1u", "allowed_in": "infrared", "gruneisen_parameter": 1.73, "slope_cm-1_per_GPa": 2.4, "kinetic_energy_and_motion": "Ga 63%, Nb 37%"}, {"frequency_cm-1": 250, "symmetry": "E2u", "allowed_in": "neither Raman nor infrared", "gruneisen_parameter": 1.54, "slope_cm-1_per_GPa": 2.3, "kinetic_energy_and_motion": "Ga 67%, Nb 33%"}, {"frequency_cm-1": 251, "symmetry": "E2g", "allowed_in": "Raman", "gruneisen_parameter": 1.7, "slope_cm-1_per_GPa": 2.5, "kinetic_energy_and_motion": "Nb 50%, Ga 50%"}, {"frequency_cm-1": 256, "symmetry": "A1g", "allowed_in": "Raman", "gruneisen_parameter": 1.63, "slope_cm-1_per_GPa": 2.4, "kinetic_energy_and_motion": "Nb 55%, Ga 45%"}, {"frequency_cm-1": 287, "symmetry": "B1u", "allowed_in": "neither Raman nor infrared", "gruneisen_parameter": 1.85, "slope_cm-1_per_GPa": 3.1, "kinetic_energy_and_motion": "Nb 94%"}, {"frequency_cm-1": 290, "symmetry": "E1u", "allowed_in": "infrared", "gruneisen_parameter": 1.44, "slope_cm-1_per_GPa": 2.5, "kinetic_energy_and_motion": "Nb 50%, Ga 50%"}, {"frequency_cm-1": 292, "symmetry": "A2g", "allowed_in": "neither Raman nor infrared", "gruneisen_parameter": 1.83, "slope_cm-1_per_GPa": 3.1, "kinetic_energy_and_motion": "Nb 89%"}, {"frequency_cm-1": 303, "symmetry": "B1u", "allowed_in": "neither Raman nor infrared", "gruneisen_parameter": 1.51, "slope_cm-1_per_GPa": 2.7, "kinetic_energy_and_motion": "Ga 58%, Nb 42%"}], "bulk_modulus_GPa": 171, "percent_change_of_axes_for_1_percent_of_volume": {"a": 0.33, "c": 0.34}}, "ground_state": {"method": "r²SCAN", "program": "dft", "energy_above_hull_meV_per_atom": 16, "magnetic_order": "none"}, "notes_on_the_results": {"notes": ["If it's really a metal, free electrons largely hide the infrared lines.", "A separate calculation of its harmonic spectrum, by frozen waves, found no imaginary mode at its own wavevectors."]}, "run_times": {"this_property": ["r²SCAN relaxation in a fixed cell, 5 runs (18 atoms, 441 k-points): from 12 s (1 step) to 28 s (3 steps) on 16 vCPUs (AMD EPYC), summing to 89 s.", "r²SCAN DFPT Γ-point phonons with their ground state, 3 runs (18 atoms, 441 k-points): 24 to 36 min each on 16 vCPUs (AMD EPYC), summing to 95 min.", "Together these used 26 vCPU-hours."]}}